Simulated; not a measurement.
{"formula": "In3AsS3", "space_group": "Cm", "property": "relaxed structure and formation energy", "method": {"name": "r²SCAN+rVV10", "program": "dft", "known_error": "On compounds with a large volume per atom in our tests, it missed measured formation enthalpies by 0.06 eV per atom and volumes by 1.7% on average. Its competing phases and elements may have used any of our builds. Put on one zero, their energies agreed within 0.13 meV per atom in nine of ten, but about one magnetic run in fifty ended in another state."}, "notes": ["A learned potential took the relaxation's first steps, and DFT finished it. No distortion of lower symmetry was looked for, except any that an order of spins or orbitals brings, so the crystal may be unstable against one.", "The hull is built from a list of measured and predicted phases of these elements, in the same method. Most of those were relaxed by a learned potential and then loosely by DFT, which in a few left the potential's cell as it was.", "A label such as In1 counts that element's sites, in the structure's order.", "The formation energy is relative to fcc In, grey As and orthorhombic S₈."], "caution": "Some of these results are doubtful; see the notes after them.", "values": {"formation_energy_eV_per_atom": -0.582, "energy_above_hull_meV_per_atom": 73, "cohesive_energy_eV_per_atom": 3.47, "band_gap_eV": 0.74, "gap_is_direct": false, "least_direct_gap_eV": 0.81, "density_g_per_cm3": 4.47, "volume_Å3_per_atom": 27.34, "magnetic_order": "none", "dimensions_of_bonding": 3, "is_polar": true, "nearest_neighbours_Å": {"In–S": 2.4, "In–As": 2.58}, "neighbours": {"In1": "2 S at 2.40 and 2.53 Å and 2 As at 2.60 Å [InS₂As₂ tetrahedron, angles 102 to 117°]", "In2 and In3": "3 S at 2.41 to 2.56 Å and 1 As at 2.58 to 2.62 Å [InS₃As tetrahedron, angles 103 to 118°]", "As": "4 In (1 at 2.58, 2 at 2.60 and 1 at 2.62 Å)", "S1": "2 In at 2.40 and 2.41 Å (101° apart)", "S2 and S3": "3 In at 2.50 to 2.56 Å"}, "shortest_distances_of_other_pairs_Å": {"In–In": 3.71}, "lowest_mixture_of_other_formulas": [{"formula": "In2S3", "space_group": "I4_1/amd", "share_of_atoms": 0.714, "formation_energy_eV_per_atom": -0.772, "structure_is_from": "the Materials Project"}, {"formula": "InAs", "space_group": "F-43m", "share_of_atoms": 0.286, "formation_energy_eV_per_atom": -0.36, "structure_is_from": "the Materials Project"}], "energy_above_that_mixture_meV_per_atom": 73}, "structure": {"cell": {"a": 13.635, "b": 4.058, "c": 7.06, "beta": 101.59}, "sites": [["In", "2a", 0, 0, 0], ["In", "2a", 0.2192, 0, 0.7627], ["In", "2a", 0.4801, 0, 0.4857], ["As", "2a", 0.4142, 0, 0.8036], ["S", "2a", 0.1797, 0, 0.0798], ["S", "2a", 0.6669, 0, 0.5459], ["S", "2a", 0.917, 0, 0.2902]], "relaxed_in": "r²SCAN+rVV10", "before_relaxation": {"source": "a calculated one, made by putting other elements into a structure from the Materials Project or the Crystallography Open Database and relaxing it with the learned potential PET-OMat", "space_group": "Cm", "cell": {"a": 13.959, "b": 4.126, "c": 7.238, "beta": 99.06}, "sites": [["In", "2a", 0, 0, 0], ["In", "2a", 0.2239, 0, 0.7635], ["In", "2a", 0.493, 0, 0.4973], ["As", "2a", 0.4176, 0, 0.809], ["S", "2a", 0.1756, 0, 0.0703], ["S", "2a", 0.6759, 0, 0.554], ["S", "2a", 0.9314, 0, 0.3084]]}}, "notes_on_the_results": {"notes": ["Through its 2 As and 2 S, In1 shares corners with 9 In (In–S/As–In 101 to 113°). Through its 1 As and 3 S, In2 shares corners with 8 In (In–S/As–In 101 to 115°). Through its 1 As and 3 S, In3 shares corners with 9 In (In–S/As–In 105 to 115°).", "Another structure of this formula, one built by analogy in space group Pmn2_1, lies 2 meV per atom below the crystal, which counts as a tie, and has nearly the same volume.", "No moments survive from a start with parallel spins.", "The band gap is indirect, from the zone-boundary point k = (1, 0, 0) to Γ. The least direct gap lies at Γ. Here k is in the reciprocal axes of the conventional cell.", "At its size, the gap in r²SCAN+rVV10 is typically 20 to 40% too narrow, by our tests, and can be under half the real one."]}, "run_times": {"relaxation_and_ground_state": ["The learned potential PET-MAD, first guess at the structure, which DFT may not use (7 atoms): 12 s on 4 vCPUs (Intel Xeon).", "r²SCAN+rVV10 single point, 2 runs (7 atoms): 13 s (60 k-points, spin-polarised) and 20 s (225 k-points) on 4 vCPUs (AMD EPYC).", "r²SCAN+rVV10 relaxation (7 atoms, 96 k-points, 6 steps): 8 s on 16 vCPUs (AMD EPYC).", "r²SCAN+rVV10 single point with band energies (7 atoms, 128 k-points, bands at 181 k-points): 12 s on 16 vCPUs (AMD EPYC).", "r²SCAN+rVV10 single point with band energies (7 atoms, 128 k-points, bands at 16 k-points): 14 s on 4 vCPUs (AMD EPYC).", "Together these used 9.3 vCPU-minutes."]}}